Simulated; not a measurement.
{"formula": "Na4Lu(CO3)3F", "space_group": "Cc", "property": "electric field gradients and quadrupole couplings", "method": {"name": "r²SCAN", "program": "dft", "known_error": "In our tests on 74 crystals, 83 quadrupole couplings of various elements lay typically 10% from the measured ones, and within 25% four times in five, though small ones can be far off."}, "notes": ["The gradients are for atoms at rest. Vzz is the tensor's principal value of largest size. A coupling is the size of eQVzz/h, for the isotope's tabulated quadrupole moment Q (Stone, IAEA, INDC(NDS)-0833, 2021). A site's number counts its element's sites in the structure's order.", "Spin–orbit coupling is left out, which can move the gradients at and beside Lu. In our tests it moved some heavy elements' by next to nothing, and Bi's in Bi₂Se₃ by over half.", "The remaining notes are on the crystal's structure and ground state.", "The gap in r²SCAN is typically 20 to 30% too narrow, by our tests."], "caution": "Some of these results are doubtful; see the notes after them.", "values": {"sites": {"Na1": {"Vzz_1e21_V_per_m2": 0.63, "asymmetry": 0.62, "Vzz_axis": "at 58° to its shortest bond (to F)", "isotope": "23Na", "quadrupole_coupling_size_MHz": 1.58, "highest_NQR_line_MHz": 0.841}, "Na2": {"Vzz_1e21_V_per_m2": 0.35, "asymmetry": 0.4, "Vzz_axis": "at 63° to its shortest bond (to F)", "isotope": "23Na", "quadrupole_coupling_size_MHz": 0.868, "highest_NQR_line_MHz": 0.445}, "Na3": {"Vzz_1e21_V_per_m2": -1.14, "asymmetry": 0.47, "Vzz_axis": "towards a neighbouring O", "isotope": "23Na", "quadrupole_coupling_size_MHz": 2.87, "highest_NQR_line_MHz": 1.49}, "Na4": {"Vzz_1e21_V_per_m2": -1.49, "asymmetry": 0.69, "Vzz_axis": "towards a neighbouring O", "isotope": "23Na", "quadrupole_coupling_size_MHz": 3.75, "highest_NQR_line_MHz": 2.02}, "Na5": {"Vzz_1e21_V_per_m2": 0.41, "asymmetry": 0.68, "Vzz_axis": "at 74° to its shortest bond (to F)", "isotope": "23Na", "quadrupole_coupling_size_MHz": 1.03, "highest_NQR_line_MHz": 0.553}, "Na6": {"Vzz_1e21_V_per_m2": 0.45, "asymmetry": 0.74, "Vzz_axis": "towards a neighbouring O", "isotope": "23Na", "quadrupole_coupling_size_MHz": 1.13, "highest_NQR_line_MHz": 0.615}, "Na7": {"Vzz_1e21_V_per_m2": -0.78, "asymmetry": 0.86, "Vzz_axis": "at 29° to its shortest bond (to O)", "isotope": "23Na", "quadrupole_coupling_size_MHz": 1.96, "highest_NQR_line_MHz": 1.09}, "Na8": {"Vzz_1e21_V_per_m2": -0.78, "asymmetry": 0.16, "Vzz_axis": "at 23° to its shortest bond (to O)", "isotope": "23Na", "quadrupole_coupling_size_MHz": 1.97, "highest_NQR_line_MHz": 0.988}, "Lu1": {"Vzz_1e21_V_per_m2": 9.28, "asymmetry": 0.4, "isotope": "175Lu", "quadrupole_coupling_size_MHz": 783, "highest_NQR_line_MHz": 165}, "Lu2": {"Vzz_1e21_V_per_m2": 12.2, "asymmetry": 0.33, "isotope": "175Lu", "quadrupole_coupling_size_MHz": 1033, "highest_NQR_line_MHz": 219}, "C1": {"Vzz_1e21_V_per_m2": 3.14, "asymmetry": 0.29}, "C2": {"Vzz_1e21_V_per_m2": 3.14, "asymmetry": 0.27}, "C3": {"Vzz_1e21_V_per_m2": 3.02, "asymmetry": 0.18}, "C4": {"Vzz_1e21_V_per_m2": 3.14, "asymmetry": 0.24}, "C5": {"Vzz_1e21_V_per_m2": 2.98, "asymmetry": 0.27}, "C6": {"Vzz_1e21_V_per_m2": 3.02, "asymmetry": 0.46}, "O1": {"Vzz_1e21_V_per_m2": 11.4, "asymmetry": 0.73, "isotope": "17O", "quadrupole_coupling_size_MHz": 7.08, "highest_NQR_line_MHz": 1.96}, "O2": {"Vzz_1e21_V_per_m2": 11.8, "asymmetry": 0.86, "isotope": "17O", "quadrupole_coupling_size_MHz": 7.32, "highest_NQR_line_MHz": 1.98}, "O3": {"Vzz_1e21_V_per_m2": -12.3, "asymmetry": 0.82, "isotope": "17O", "quadrupole_coupling_size_MHz": 7.61, "highest_NQR_line_MHz": 2.07}, "O4": {"Vzz_1e21_V_per_m2": 11.9, "asymmetry": 0.7, "isotope": "17O", "quadrupole_coupling_size_MHz": 7.38, "highest_NQR_line_MHz": 2.05}, "O5": {"Vzz_1e21_V_per_m2": 12.4, "asymmetry": 0.61, "isotope": "17O", "quadrupole_coupling_size_MHz": 7.68, "highest_NQR_line_MHz": 2.17}, "O6": {"Vzz_1e21_V_per_m2": 12.7, "asymmetry": 0.9, "isotope": "17O", "quadrupole_coupling_size_MHz": 7.84, "highest_NQR_line_MHz": 2.11}, "O7": {"Vzz_1e21_V_per_m2": 13.2, "asymmetry": 0.86, "isotope": "17O", "quadrupole_coupling_size_MHz": 8.17, "highest_NQR_line_MHz": 2.21}, "O8": {"Vzz_1e21_V_per_m2": 11.9, "asymmetry": 0.97, "isotope": "17O", "quadrupole_coupling_size_MHz": 7.35, "highest_NQR_line_MHz": 1.96}, "O9": {"Vzz_1e21_V_per_m2": 11.5, "asymmetry": 0.75, "isotope": "17O", "quadrupole_coupling_size_MHz": 7.11, "highest_NQR_line_MHz": 1.96}, "O10": {"Vzz_1e21_V_per_m2": -12.8, "asymmetry": 0.79, "isotope": "17O", "quadrupole_coupling_size_MHz": 7.95, "highest_NQR_line_MHz": 2.18}, "O11": {"Vzz_1e21_V_per_m2": 11.5, "asymmetry": 0.92, "isotope": "17O", "quadrupole_coupling_size_MHz": 7.12, "highest_NQR_line_MHz": 1.91}, "O12": {"Vzz_1e21_V_per_m2": 12.2, "asymmetry": 0.77, "isotope": "17O", "quadrupole_coupling_size_MHz": 7.58, "highest_NQR_line_MHz": 2.08}, "O13": {"Vzz_1e21_V_per_m2": -12.8, "asymmetry": 0.9, "isotope": "17O", "quadrupole_coupling_size_MHz": 7.9, "highest_NQR_line_MHz": 2.12}, "O14": {"Vzz_1e21_V_per_m2": -12.6, "asymmetry": 0.79, "isotope": "17O", "quadrupole_coupling_size_MHz": 7.82, "highest_NQR_line_MHz": 2.14}, "O15": {"Vzz_1e21_V_per_m2": -12.6, "asymmetry": 0.92, "isotope": "17O", "quadrupole_coupling_size_MHz": 7.79, "highest_NQR_line_MHz": 2.09}, "O16": {"Vzz_1e21_V_per_m2": -13.0, "asymmetry": 0.77, "isotope": "17O", "quadrupole_coupling_size_MHz": 8.02, "highest_NQR_line_MHz": 2.2}, "O17": {"Vzz_1e21_V_per_m2": -11.5, "asymmetry": 1.0, "isotope": "17O", "quadrupole_coupling_size_MHz": 7.12, "highest_NQR_line_MHz": 1.89}, "O18": {"Vzz_1e21_V_per_m2": 11.6, "asymmetry": 0.69, "isotope": "17O", "quadrupole_coupling_size_MHz": 7.19, "highest_NQR_line_MHz": 2.0}, "F1": {"Vzz_1e21_V_per_m2": 2.16, "asymmetry": 0.85}, "F2": {"Vzz_1e21_V_per_m2": 2.24, "asymmetry": 0.29}}}, "structure": {"cell": {"a": 7.961, "b": 15.865, "c": 13.767, "beta": 101.15}, "sites": [["Na", "4a", 0, 0.0002, 0], ["Na", "4a", 0.118, 0.3912, 0.8352], ["Na", "4a", 0.1237, 0.4016, 0.581], ["Na", "4a", 0.1285, 0.3788, 0.3386], ["Na", "4a", 0.13, 0.3869, 0.0824], ["Na", "4a", 0.2334, 0.1776, 0.3948], ["Na", "4a", 0.2483, 0.1624, 0.1563], ["Na", "4a", 0.2602, 0.1806, 0.9166], ["Lu", "4a", 0.2498, 0.2069, 0.6444], ["Lu", "4a", 0.4913, 0.4796, 0.2543], ["C", "4a", 0.3512, 0.0129, 0.6764], ["C", "4a", 0.36, 0.0036, 0.9211], ["C", "4a", 0.4242, 0.32, 0.765], ["C", "4a", 0.4404, 0.2994, 0.5303], ["C", "4a", 0.4385, 0.307, 0.0216], ["C", "4a", 0.4449, 0.3047, 0.2639], ["O", "4a", 0.0023, 0.2561, 0.0979], ["O", "4a", 0.0359, 0.1215, 0.2709], ["O", "4a", 0.036, 0.1482, 0.9989], ["O", "4a", 0.0687, 0.1427, 0.5217], ["O", "4a", 0.097, 0.1628, 0.7583], ["O", "4a", 0.1875, 0.0001, 0.1609], ["O", "4a", 0.1957, 0.0127, 0.8882], ["O", "4a", 0.2691, 0.3331, 0.7171], ["O", "4a", 0.2749, 0.2974, 0.5013], ["O", "4a", 0.2918, 0.3227, 0.9717], ["O", "4a", 0.3205, 0.3568, 0.2386], ["O", "4a", 0.4073, 0.0899, 0.6803], ["O", "4a", 0.424, 0.0698, 0.44], ["O", "4a", 0.4291, 0.2314, 0.2943], ["O", "4a", 0.4529, 0.07, 0.9347], ["O", "4a", 0.4538, 0.0488, 0.1866], ["O", "4a", 0.4611, 0.2463, 0.8005], ["O", "4a", 0.4701, 0.2403, 0.0772], ["F", "4a", 0.3146, 0.4997, 0.3507], ["F", "4a", 0.3254, 0.4973, 0.1133]], "relaxed_in": "r²SCAN", "starting_structure": "a calculated one from the Materials Project"}, "ground_state": {"method": "r²SCAN", "program": "dft", "energy_above_hull_meV_per_atom": 0, "magnetic_order": "none"}, "notes_on_the_results": {"notes": ["Where the asymmetry is near 1, Vzz's sign and axis say little."]}, "run_times": {"this_property": ["r²SCAN single point with electric field gradients (72 atoms, 48 k-points): 67 s on 16 vCPUs (AMD EPYC)."]}}